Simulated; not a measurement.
{"formula": "Mg4V2O9", "space_group": "P-3c1", "property": "band gap", "method": {"name": "HSE06, without phonons or spin–orbit coupling, but for the values that name the coupling", "program": "dft", "known_error": "In our tests on 25 oxides of early transition metals to which it gave 2 to 4 eV, HSE06 missed the measured gap, mostly an edge of absorption, by 0.4 eV on average, and was usually too wide."}, "notes": ["HSE06's band edges were sought on its k-mesh, at points where the ground state's bands lie at or near their edges, and where its own levels pointed to a narrower gap. So a place that symmetry doesn't fix is usually taken from those bands, and is only rough.", "Coordinates of k are in the reciprocal axes of the conventional cell."], "values": {"band_gap_eV": 3.51, "gap_type": "indirect", "valence_top_at": "Γ", "conduction_bottom_at": "near k = (0.37, 0.25, 0)", "least_direct_gap_eV": 3.57, "least_direct_gap_at": "Γ", "band_gap_with_spin_orbit_eV": 3.49}, "structure": {"cell": {"a": 5.027, "c": 13.582}, "sites": [["Mg", "4d", "1/3", "2/3", 0.0201], ["Mg", "4d", "1/3", "2/3", 0.3073], ["V", "4c", 0, 0, 0.1448], ["O", "6f", 0.2824, 0, 0.25], ["O", "12g", 0.0303, 0.3304, 0.9133]], "relaxed_in": "r²SCAN", "starting_structure": "a calculated one from the Alexandria database"}, "ground_state": {"method": "r²SCAN", "program": "dft", "energy_above_hull_meV_per_atom": 70, "band_gap_eV": 2.33, "magnetic_order": "none"}, "notes_on_the_results": {"notes": ["The gap with spin–orbit coupling is HSE06's, less the 0.02 eV that the coupling takes from the gap in r²SCAN on this structure."]}, "run_times": {"this_property": ["HSE06 single point with band energies (30 atoms, 36 k-points, bands at 5 k-points): 2.0 min on 16 vCPUs (Intel Xeon).", "r²SCAN+SOC single point with band energies (30 atoms, 36 k-points, with a search for the band edges over many further k-points): 18 s on 16 vCPUs (AMD EPYC).", "Together these used 37 vCPU-minutes.", "Of these, the runs added for a study of the band edges with spin–orbit coupling (methods run: r²SCAN+SOC) used 4.8 vCPU-minutes.", "A calculation may also rest on runs that weren't added for it."]}}